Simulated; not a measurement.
{"formula": "HfZr6In5", "space_group": "P2/m", "property": "relaxed structure and formation energy", "method": {"name": "r²SCAN", "program": "dft", "known_error": "On alloys and other crystals with few anions or none in our tests, it missed measured formation enthalpies by 0.05 eV per atom and volumes by 1.5% on average."}, "notes": ["A learned potential took the relaxation's first steps, and DFT finished it. No distortion of lower symmetry was looked for, except any that an order of spins or orbitals brings, so the crystal may be unstable against one.", "The values with spin–orbit coupling rest on a further run, with no atom moved. All the others leave it out.", "The hull is built from a list of measured and predicted phases of these elements, in the same method. Most of those were relaxed by a learned potential and then loosely by DFT, which in a few left the potential's cell as it was.", "In our tests the cohesive energies of 22 transition metals missed by 0.4 eV per atom on average, and a compound carries its elements' errors in proportion.", "The states at the Fermi level are averaged over about 0.1 eV.", "A label such as Zr1 counts that element's sites, in the structure's order.", "The formation energy is relative to hcp Hf, ω-Zr (lower in r²SCAN than its usual form) and tetragonal In.", "Our list of phases has no other structure of this formula, so none was compared."], "structure": {"cell": {"a": 5.373, "b": 6.365, "c": 7.775, "beta": 93.21}, "sites": [["Hf", "1a", 0, 0, 0], ["Zr", "2j", 0.5, 0.2459, 0], ["Zr", "4o", 0.1612, 0.2487, 0.3329], ["In", "1b", 0, 0.5, 0], ["In", "2m", 0.3297, 0, 0.673], ["In", "2n", 0.3364, 0.5, 0.6643]], "relaxed_in": "r²SCAN", "before_relaxation": {"source": "a calculated one from the Alexandria database", "space_group": "P2/m", "cell": {"a": 5.386, "b": 6.392, "c": 7.787, "beta": 93.19}, "sites": [["Hf", "1a", 0, 0, 0], ["Zr", "2j", 0.5, 0.2459, 0], ["Zr", "4o", 0.1614, 0.2485, 0.3324], ["In", "1b", 0, 0.5, 0], ["In", "2m", 0.3309, 0, 0.6723], ["In", "2n", 0.3362, 0.5, 0.664]]}}, "values": {"formation_energy_eV_per_atom": -0.347, "energy_above_hull_meV_per_atom": 33, "cohesive_energy_eV_per_atom": 4.72, "band_gap_eV": 0.0, "states_at_fermi_level_per_eV_per_atom": 0.8, "unenhanced_sommerfeld_coefficient_mJ_per_K2_per_mol_of_atoms": 1.89, "density_g_per_cm3": 8.13, "volume_Å3_per_atom": 22.12, "magnetic_order": "none", "formation_energy_with_spin_orbit_eV_per_atom": -0.352, "band_gap_with_spin_orbit_eV": 0.0, "states_at_fermi_level_with_spin_orbit_per_eV_per_atom": 0.81, "dimensions_of_bonding": 3, "is_polar": false, "nearest_neighbours_Å": {"Zr–In": 3.07, "Hf–Zr": 3.11}, "neighbours": {"Hf": "8 Zr (4 at 3.11 and 4 at 3.12 Å) and 4 In at 3.18 Å [cuboctahedron]", "Zr1": "6 In (2 at 3.08, 2 at 3.14 and 2 at 3.15 Å), 2 Hf at 3.11 Å and 4 Zr (1 at 3.13, 1 at 3.23 and 2 at 3.25 Å) [cuboctahedron]", "Zr2": "7 In at 3.07 to 3.17 Å, 1 Hf at 3.12 Å and 4 Zr (1 at 3.17, 2 at 3.20 and 1 at 3.25 Å) [cuboctahedron]", "In1": "8 Zr (4 at 3.12 and 4 at 3.14 Å), 2 Hf at 3.18 Å and 2 In at 3.26 Å [cuboctahedron]", "In2": "8 Zr at 3.07 to 3.17 Å, 1 Hf at 3.18 Å and 3 In (2 at 3.18 and 1 at 3.34 Å) [cuboctahedron]", "In3": "8 Zr at 3.12 to 3.15 Å and 4 In (3 at 3.18 and 1 at 3.26 Å) [cuboctahedron]"}, "lowest_mixture_of_other_formulas": [{"formula": "ZrIn", "space_group": "P4/mmm", "share_of_atoms": 0.444, "formation_energy_eV_per_atom": -0.434, "structure_is_from": "the Materials Project"}, {"formula": "Zr5In3", "space_group": "I4/mcm", "share_of_atoms": 0.444, "formation_energy_eV_per_atom": -0.375, "structure_is_by_analogy": true}, {"formula": "Hf3In", "space_group": "I4/mmm", "share_of_atoms": 0.111, "formation_energy_eV_per_atom": -0.185, "structure_is_by_analogy": true}], "energy_above_that_mixture_meV_per_atom": 33}, "notes_on_the_results": {"notes": ["No lower state came from starting with parallel or opposed spins."]}, "run_times": {"relaxation_and_ground_state": ["The learned potential PET-MAD, first guess at the structure, which DFT may not use (12 atoms): 12 s on 4 vCPUs (AMD EPYC).", "r²SCAN single point, 6 runs (12 atoms): from 18 s (126 k-points, light settings) to 34 s (36 k-points, spin-polarised) on 4 vCPUs (AMD EPYC), summing to 2.6 min.", "r²SCAN single point, 14 runs: from 20 s (12 atoms, 120 k-points, spin-polarised, light settings) to 1.9 min (24 atoms, 63 k-points, spin-polarised, light settings) on 16 vCPUs, summing to 13 min.", "r²SCAN relaxation (12 atoms, 144 k-points, 7 steps): 86 s on 16 vCPUs (AMD EPYC).", "r²SCAN single point with band energies (12 atoms, 180 k-points, bands at 256 k-points): 24 s on 16 vCPUs (AMD EPYC).", "r²SCAN single point with density of states (12 atoms, 72 k-points, 576-point k-mesh for the density of states): 12 s on 16 vCPUs (AMD EPYC).", "r²SCAN+SOC single point with density of states (12 atoms, 72 k-points, 576-point k-mesh for the density of states): 2.5 min on 16 vCPUs (AMD EPYC).", "Together these used 4.8 vCPU-hours."]}}